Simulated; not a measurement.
{"formula": "YScIr", "space_group": "C2/m", "property": "orbital make-up of the electronic states", "method": {"name": "r²SCAN, with Löwdin's projections of the states", "program": "our DFT code", "known_error": "In our tests on 61 crystals, our DFT code and VASP agreed within 0.05 eV on a centre and 1 point on a share nine times in ten, but another choice of orbitals often changes a share by 10 to 60% of itself, and typically moves a centre by 0.1 eV, or by 0.3 for an early metal's d and 0.7 for a metal's p."}, "notes": ["Our DFT code projects the states on free atoms' orbitals, made orthogonal by Löwdin's method, and our own script averages over energy, so counts and shares are approximate.", "A shell's centre is the mean energy of the middle 80% of its filled states, over all its element's atoms, and its marks are the means around their 10% and 90% points. Its count includes its share of the bonds, so a formally empty shell has one too.", "Energies are from the Fermi level, and states are counted down to −12 eV, or −17 for Y 4d and Sc 3d. A shell may have gaps between its marks, so its centre is a mean and needn't be a level. Weight in a distant band can pull a mark far out, and the centre too.", "Densities of states are of both spins, and are converged to about 5%, except beside narrow peaks and in dips. Those at the Fermi level are averaged over about 0.1 eV, so beside a steep edge they take in its tail.", "The rest of the states lies in shells that aren't named, such as most elements' outer s, or in no orbital, as between the atoms. Most metals' empty p shells aren't projected on, so their neighbours' counts and shares take in part of that weight.", "The d shells of Y and Sc are wide enough to take in part of the neighbours' states, so their weight in the filled states and at the Fermi level can be too high.", "These states are calculated without spin–orbit coupling, which would split Ir 5d."], "caution": "The crystal's structure or ground state is in some doubt; see the notes after the results.", "structure": {"cell": {"a": 6.252, "b": 6.078, "c": 7.177, "beta": 95.13}, "sites": [["Y", "4i", 0.235, 0, 0.3674], ["Sc", "4g", 0, 0.2551, 0], ["Ir", "4i", 0.2129, 0, 0.7732]], "relaxed_in": "r²SCAN", "starting_structure": "a calculated one from the Alexandria database"}, "values": {"filled_shells": {"Y 4d": {"electrons_per_atom": 2.0, "centre_eV": -2.11, "lower_mark_eV": -3.9, "upper_mark_eV": -0.2}, "Sc 3d": {"electrons_per_atom": 1.8, "centre_eV": -2.34, "lower_mark_eV": -3.7, "upper_mark_eV": -0.2}, "Ir 5d": {"electrons_per_atom": 8.2, "centre_eV": -2.81, "lower_mark_eV": -3.4, "upper_mark_eV": -2.1}}, "states_at_the_fermi_level_per_eV_per_atom": 0.89, "mean_states_per_eV_per_atom_in_ranges_from_the_fermi_level": {"−1.5 to 0 eV": 0.55, "−0.3 to 0 eV": 0.98, "0 to 0.3 eV": 1.2, "0 to 1.5 eV": 0.98}, "shares_at_the_fermi_level_percent": {"Y 4d": 44, "Sc 3d": 29, "Ir 5d": 8, "the rest": 19}, "states_at_the_fermi_level_per_eV_per_atom_of_its_element": {"Y 4d": 1.19, "Sc 3d": 0.77, "Ir 5d": 0.22}}, "ground_state": {"method": "r²SCAN", "program": "our DFT code", "energy_above_hull_meV_per_atom": 82, "magnetic_order": "none"}, "notes_on_the_results": {"notes": ["Within 1.5 eV of the Fermi level the density of states, per eV and atom and averaged over about 0.1 eV, is highest (1.81) at +1.45 eV. Within 1.5 eV of the Fermi level it is lowest (0.20) at −0.55 eV.", "The remaining notes are on the crystal's structure and ground state.", "The crystal lies 82 meV per atom above another structure of this formula, one built by analogy with a form of CeIrAl, in space group Pnma."]}, "run_times": {"this_property": ["Our DFT code, r²SCAN single point with density of states (6 atoms, 320 k-points, 2,025-point k-mesh for the density of states): 31 s on 16 vCPUs (Intel Xeon)."]}}